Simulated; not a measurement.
{"formula": "Tl3Mg2SnF9", "space_group": "P-3m1", "property": "band gap", "method": {"name": "HSE06, without phonons or spin–orbit coupling, but for the values that name the coupling", "program": "dft", "known_error": "In our tests on ten halides of Tl or Pb, HSE06 without spin–orbit coupling missed the measured gap by 0.3 eV on average, either way."}, "notes": ["HSE06's band edges were sought on its k-mesh, at points where the ground state's bands lie at or near their edges, and where its own levels pointed to a narrower gap. So a place that symmetry doesn't fix is usually taken from those bands, and is only rough.", "The change that spin–orbit coupling makes to the gap is from HSE06 made self-consistent with it.", "In our tests on five halides of Tl or Pb, HSE06's gap with the coupling was 0.4 to 1.0 eV narrower than the measured one.", "Coordinates of k are in the reciprocal axes of the conventional cell."], "values": {"band_gap_eV": 4.23, "gap_type": "indirect", "valence_top_at": "K", "conduction_bottom_at": "near k = (0.31, 0.28, 0.5)", "least_direct_gap_eV": 4.31, "least_direct_gap_at": "near k = (0.31, 0.28, 0.5)", "band_gap_with_spin_orbit_eV": 3.99, "least_direct_gap_with_spin_orbit_eV": 4.07}, "structure": {"cell": {"a": 5.947, "c": 7.561}, "sites": [["Tl", "1a", 0, 0, 0], ["Tl", "2d", "1/3", "2/3", 0.3178], ["Mg", "2d", "1/3", "2/3", 0.8521], ["Sn", "1b", 0, 0, 0.5], ["F", "3e", 0.5, 0, 0], ["F", "6i", 0.1777, 0.8223, 0.6979]], "relaxed_in": "r²SCAN", "starting_structure": "a calculated one from the Alexandria database"}, "ground_state": {"method": "r²SCAN", "program": "dft", "energy_above_hull_meV_per_atom": 49, "band_gap_eV": 3.48, "band_gap_with_spin_orbit_eV": 3.22, "magnetic_order": "none"}, "run_times": {"this_property": ["HSE06 single point with band energies, 2 runs (15 atoms): 8 s (18 k-points, bands at 1 k-point) and 33 s (36 k-points, bands at 4 k-points) on 16 vCPUs (Intel Xeon).", "HSE06+SOC single point with band energies (15 atoms, 18 k-points, bands at 1 k-point): 78 s on 16 vCPUs (Intel Xeon).", "Together these used 32 vCPU-minutes."]}}